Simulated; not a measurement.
{"series": "Defects on In's site in In2O3, at a charge of +2, as scatterers of heat", "what_changes": "the guest", "about": "These values are gathered from the members' own records, and the series may have further members that aren't given here. A pair of members is compared in the methods that have both. The methods disagree on it if two put it in opposite orders, each by more than any stated margin, and it's otherwise too close to tell if one is within that margin. Signs are counted likewise. A percentage is null where the mean size is within the margin. Agreement between methods doesn't show that they're right.", "quantities": [{"quantity": "the thermal resistivity that 1e20 defects per cm³ add at 300 K, in m K/kW", "methods_and_checks": ["Each value is from VASP's force constants in that method, our T-matrix for one defect, and phono3py's Boltzmann equation, with our own sum over the three lowest branches. HSE06 and PBEsol take part of their force constants from r²SCAN, so the three aren't independent. Scattering by free carriers is left out, and for dopants that give them the measured added resistivity is typically four times r²SCAN's. For other impurities r²SCAN's is typically off by a factor of 1.6, either way. Both missed our pass mark of 1.5. Defects nearly always lower the conductivity, so the tally of signs says little here."], "members": [{"member": "B", "note": "It's at 24d (0.2838, 0, 0.25). In r²SCAN the guest has moved 0.8 Å off the site of the In that it replaces, so it isn't a plain substitution.", "r²SCAN": 31.2, "HSE06": 29.8, "PBEsol": 32.5}, {"member": "Al", "note": "It's rough in HSE06 and PBEsol, for a reason that its own record gives. It's at 8a (0, 0, 0).", "r²SCAN": 29.2, "HSE06": 64.0, "PBEsol": 33.3}, {"member": "P", "note": "It's at 24d (0.2838, 0, 0.25).", "r²SCAN": 49.3, "HSE06": 49.6, "PBEsol": 51.1}, {"member": "Sc", "note": "It's at 24d (0.2838, 0, 0.25).", "r²SCAN": 11.1, "HSE06": 9.73, "PBEsol": 11.4}, {"member": "V", "note": "It's at 24d (0.2838, 0, 0.25).", "r²SCAN": 15.0, "HSE06": 18.7, "PBEsol": 16.3}, {"member": "Mn", "note": "It's at 24d (0.2838, 0, 0.25).", "r²SCAN": 11.3, "HSE06": 20.0, "PBEsol": 12.6}, {"member": "Fe", "note": "It's at 8a (0, 0, 0).", "r²SCAN": 9.27, "HSE06": 9.37, "PBEsol": 11.1}, {"member": "Cu", "note": "It's at 8a (0, 0, 0).", "r²SCAN": 8.65, "HSE06": 7.91, "PBEsol": 9.07}, {"member": "Ga", "note": "It's rough in every method, for a reason that its own record gives. It's at 8a (0, 0, 0).", "r²SCAN": 35.4, "HSE06": 31.1, "PBEsol": 35.7}, {"member": "As", "note": "It's at 8a (0, 0, 0).", "r²SCAN": 6.62, "HSE06": 6.7, "PBEsol": 6.95}, {"member": "Y", "note": "It's at 24d (0.2838, 0, 0.25).", "r²SCAN": 16.7, "HSE06": 12.1, "PBEsol": 16.4}, {"member": "Nb", "note": "It's at 24d (0.2838, 0, 0.25).", "r²SCAN": 6.95, "HSE06": 7.45, "PBEsol": 7.95}, {"member": "Mo", "note": "It's rough in PBEsol, for a reason that its own record gives. It's at 24d (0.2838, 0, 0.25).", "r²SCAN": 8.64, "HSE06": 9.95, "PBEsol": 11.3}, {"member": "Ru", "note": "It's at 8a (0, 0, 0).", "r²SCAN": 6.64, "HSE06": 7.13, "PBEsol": 7.26}, {"member": "Sb", "note": "It's at 8a (0, 0, 0).", "r²SCAN": 3.61, "HSE06": 3.74, "PBEsol": 3.78}, {"member": "La", "note": "It's rough in r²SCAN and PBEsol, for a reason that its own record gives. It's at 24d (0.2838, 0, 0.25).", "r²SCAN": 69.2, "HSE06": 45.4, "PBEsol": 65.6}, {"member": "Er", "note": "It's at 24d (0.2838, 0, 0.25).", "r²SCAN": 19.5, "HSE06": 15.6, "PBEsol": 19.8}, {"member": "Ta", "note": "It's at 24d (0.2838, 0, 0.25).", "r²SCAN": 8.65, "HSE06": 8.98, "PBEsol": 9.8}, {"member": "Re", "note": "It's at 24d (0.2838, 0, 0.25).", "r²SCAN": 8.54, "HSE06": 9.04, "PBEsol": 10.0}, {"member": "Pt", "note": "It's at 8a (0, 0, 0).", "r²SCAN": 7.3, "HSE06": 8.83}, {"member": "Au", "note": "It's at 8a (0, 0, 0).", "r²SCAN": 8.08, "HSE06": 7.71, "PBEsol": 8.65}, {"member": "Bi", "note": "It's at 24d (0.2838, 0, 0.25).", "r²SCAN": 7.4, "HSE06": 7.53, "PBEsol": 7.95}], "agreement": {"all methods": {"on_each_member's_sign": {"agree": 22, "disagree": 0}, "on_each_pair's_order": {"agree": 210, "disagree": 19, "too_close_to_tell": 2}}, "HSE06 against r²SCAN": {"on_each_member's_sign": {"agree": 22, "disagree": 0}, "on_each_pair's_order": {"agree": 211, "disagree": 19, "too_close_to_tell": 1}, "mean_difference": 0.551, "mean_absolute_difference_as_percent_of_the_mean_size": 24.6, "mean_absolute_difference_in_changes_between_members_as_percent_of_their_mean_size": 49.3}, "PBEsol against r²SCAN": {"on_each_member's_sign": {"agree": 21, "disagree": 0}, "on_each_pair's_order": {"agree": 202, "disagree": 6, "too_close_to_tell": 2}, "mean_difference": 0.836, "mean_absolute_difference_as_percent_of_the_mean_size": 6.8, "mean_absolute_difference_in_changes_between_members_as_percent_of_their_mean_size": 8.7}}}, {"quantity": "the fall in the conductivity, as a mean over directions, at 300 K with 1e20 defects per cm³, in per cent", "methods_and_checks": ["Each value is from VASP's force constants in that method, our T-matrix for one defect, and phono3py's Boltzmann equation, with our own sum over the three lowest branches. HSE06 and PBEsol take part of their force constants from r²SCAN, so the three aren't independent. Scattering by free carriers is left out, and for dopants that give them the measured added resistivity is typically four times r²SCAN's. For other impurities r²SCAN's is typically off by a factor of 1.6, either way. Both missed our pass mark of 1.5. Defects nearly always lower the conductivity, so the tally of signs says little here."], "members": [{"member": "B", "note": "It's at 24d (0.2838, 0, 0.25). In r²SCAN the guest has moved 0.8 Å off the site of the In that it replaces, so it isn't a plain substitution.", "r²SCAN": 28.7, "HSE06": 26.8, "PBEsol": 28.4}, {"member": "Al", "note": "It's rough in HSE06 and PBEsol, for a reason that its own record gives. It's at 8a (0, 0, 0).", "r²SCAN": 27.3, "HSE06": 44.0, "PBEsol": 28.9}, {"member": "P", "note": "It's at 24d (0.2838, 0, 0.25).", "r²SCAN": 38.8, "HSE06": 37.9, "PBEsol": 38.4}, {"member": "Sc", "note": "It's at 24d (0.2838, 0, 0.25).", "r²SCAN": 12.5, "HSE06": 10.7, "PBEsol": 12.2}, {"member": "V", "note": "It's at 24d (0.2838, 0, 0.25).", "r²SCAN": 16.2, "HSE06": 18.7, "PBEsol": 16.6}, {"member": "Mn", "note": "It's at 24d (0.2838, 0, 0.25).", "r²SCAN": 12.7, "HSE06": 19.7, "PBEsol": 13.4}, {"member": "Fe", "note": "It's at 8a (0, 0, 0).", "r²SCAN": 10.7, "HSE06": 10.3, "PBEsol": 12.0}, {"member": "Cu", "note": "It's at 8a (0, 0, 0).", "r²SCAN": 10.0, "HSE06": 8.9, "PBEsol": 10.0}, {"member": "Ga", "note": "It's rough in every method, for a reason that its own record gives. It's at 8a (0, 0, 0).", "r²SCAN": 31.3, "HSE06": 27.6, "PBEsol": 30.3}, {"member": "As", "note": "It's at 8a (0, 0, 0).", "r²SCAN": 7.9, "HSE06": 7.6, "PBEsol": 7.8}, {"member": "Y", "note": "It's at 24d (0.2838, 0, 0.25).", "r²SCAN": 17.7, "HSE06": 12.9, "PBEsol": 16.7}, {"member": "Nb", "note": "It's at 24d (0.2838, 0, 0.25).", "r²SCAN": 8.2, "HSE06": 8.4, "PBEsol": 8.8}, {"member": "Mo", "note": "It's rough in PBEsol, for a reason that its own record gives. It's at 24d (0.2838, 0, 0.25).", "r²SCAN": 10.0, "HSE06": 10.9, "PBEsol": 12.1}, {"member": "Ru", "note": "It's at 8a (0, 0, 0).", "r²SCAN": 7.9, "HSE06": 8.1, "PBEsol": 8.1}, {"member": "Sb", "note": "It's at 8a (0, 0, 0).", "r²SCAN": 4.4, "HSE06": 4.4, "PBEsol": 4.4}, {"member": "La", "note": "It's rough in r²SCAN and PBEsol, for a reason that its own record gives. It's at 24d (0.2838, 0, 0.25).", "r²SCAN": 47.1, "HSE06": 35.8, "PBEsol": 44.5}, {"member": "Er", "note": "It's at 24d (0.2838, 0, 0.25).", "r²SCAN": 20.1, "HSE06": 16.1, "PBEsol": 19.5}, {"member": "Ta", "note": "It's at 24d (0.2838, 0, 0.25).", "r²SCAN": 10.0, "HSE06": 9.9, "PBEsol": 10.7}, {"member": "Re", "note": "It's at 24d (0.2838, 0, 0.25).", "r²SCAN": 9.9, "HSE06": 10.0, "PBEsol": 10.9}, {"member": "Pt", "note": "It's at 8a (0, 0, 0).", "r²SCAN": 8.6, "HSE06": 9.8}, {"member": "Au", "note": "It's at 8a (0, 0, 0).", "r²SCAN": 9.4, "HSE06": 8.7, "PBEsol": 9.5}, {"member": "Bi", "note": "It's at 24d (0.2838, 0, 0.25).", "r²SCAN": 8.7, "HSE06": 8.5, "PBEsol": 8.8}], "agreement": {"margin": 1.0, "all methods": {"on_each_member's_sign": {"agree": 22, "disagree": 0}, "on_each_pair's_order": {"agree": 179, "disagree": 9, "too_close_to_tell": 43}}, "HSE06 against r²SCAN": {"on_each_member's_sign": {"agree": 22, "disagree": 0}, "on_each_pair's_order": {"agree": 179, "disagree": 9, "too_close_to_tell": 43}, "mean_difference": -0.109, "mean_absolute_difference_as_percent_of_the_mean_size": 16.8, "mean_absolute_difference_in_changes_between_members_as_percent_of_their_mean_size": 39.9}, "PBEsol against r²SCAN": {"on_each_member's_sign": {"agree": 21, "disagree": 0}, "on_each_pair's_order": {"agree": 183, "disagree": 0, "too_close_to_tell": 27}, "mean_difference": 0.119, "mean_absolute_difference_as_percent_of_the_mean_size": 4.3, "mean_absolute_difference_in_changes_between_members_as_percent_of_their_mean_size": 9.3}}}, {"quantity": "the guest's mean stiffness against being moved alone, as a change in per cent from that of the atom that it replaces", "methods_and_checks": ["Each value is from VASP's force constants in that method, our T-matrix for one defect, and phono3py's Boltzmann equation, with our own sum over the three lowest branches. HSE06 and PBEsol take part of their force constants from r²SCAN, so the three aren't independent. Scattering by free carriers is left out, and for dopants that give them the measured added resistivity is typically four times r²SCAN's. For other impurities r²SCAN's is typically off by a factor of 1.6, either way. Both missed our pass mark of 1.5."], "members": [{"member": "B", "note": "It's at 24d (0.2838, 0, 0.25). In r²SCAN the guest has moved 0.8 Å off the site of the In that it replaces, so it isn't a plain substitution.", "r²SCAN": 55.0, "HSE06": 66.0, "PBEsol": 62.0}, {"member": "Al", "note": "It's rough in HSE06 and PBEsol, for a reason that its own record gives. It's at 8a (0, 0, 0).", "r²SCAN": 7.0, "HSE06": 7.0, "PBEsol": 6.0}, {"member": "P", "note": "It's at 24d (0.2838, 0, 0.25).", "r²SCAN": 214.0, "HSE06": 229.0, "PBEsol": 205.0}, {"member": "Sc", "note": "It's at 24d (0.2838, 0, 0.25).", "r²SCAN": 16.0, "HSE06": 17.0, "PBEsol": 16.0}, {"member": "V", "note": "It's at 24d (0.2838, 0, 0.25).", "r²SCAN": 77.0, "HSE06": 91.0, "PBEsol": 78.0}, {"member": "Mn", "note": "It's at 24d (0.2838, 0, 0.25).", "r²SCAN": 37.0, "HSE06": 21.0, "PBEsol": 48.0}, {"member": "Fe", "note": "It's at 8a (0, 0, 0).", "r²SCAN": 27.0, "HSE06": 21.0, "PBEsol": 30.0}, {"member": "Cu", "note": "It's at 8a (0, 0, 0).", "r²SCAN": 32.0, "HSE06": 52.0, "PBEsol": 30.0}, {"member": "Ga", "note": "It's rough in every method, for a reason that its own record gives. It's at 8a (0, 0, 0).", "r²SCAN": 11.0, "HSE06": 12.0, "PBEsol": 9.0}, {"member": "As", "note": "It's at 8a (0, 0, 0).", "r²SCAN": 62.0, "HSE06": 75.0, "PBEsol": 62.0}, {"member": "Y", "note": "It's at 24d (0.2838, 0, 0.25).", "r²SCAN": 24.0, "HSE06": 26.0, "PBEsol": 25.0}, {"member": "Nb", "note": "It's at 24d (0.2838, 0, 0.25).", "r²SCAN": 76.0, "HSE06": 82.0, "PBEsol": 78.0}, {"member": "Mo", "note": "It's rough in PBEsol, for a reason that its own record gives. It's at 24d (0.2838, 0, 0.25).", "r²SCAN": 91.0, "HSE06": 98.0, "PBEsol": 96.0}, {"member": "Ru", "note": "It's at 8a (0, 0, 0).", "r²SCAN": 89.0, "HSE06": 93.0, "PBEsol": 95.0}, {"member": "Sb", "note": "It's at 8a (0, 0, 0).", "r²SCAN": 106.0, "HSE06": 115.0, "PBEsol": 102.0}, {"member": "La", "note": "It's rough in r²SCAN and PBEsol, for a reason that its own record gives. It's at 24d (0.2838, 0, 0.25).", "r²SCAN": 11.0, "HSE06": 14.0, "PBEsol": 12.0}, {"member": "Er", "note": "It's at 24d (0.2838, 0, 0.25).", "r²SCAN": 27.0, "HSE06": 30.0, "PBEsol": 31.0}, {"member": "Ta", "note": "It's at 24d (0.2838, 0, 0.25).", "r²SCAN": 89.0, "HSE06": 94.0, "PBEsol": 92.0}, {"member": "Re", "note": "It's at 24d (0.2838, 0, 0.25).", "r²SCAN": 112.0, "HSE06": 119.0, "PBEsol": 120.0}, {"member": "Pt", "note": "It's at 8a (0, 0, 0).", "r²SCAN": 152.0, "HSE06": 172.0}, {"member": "Au", "note": "It's at 8a (0, 0, 0).", "r²SCAN": 158.0, "HSE06": 184.0, "PBEsol": 169.0}, {"member": "Bi", "note": "It's at 24d (0.2838, 0, 0.25).", "r²SCAN": 80.0, "HSE06": 89.0, "PBEsol": 77.0}], "agreement": {"margin": 2.0, "all methods": {"on_each_member's_sign": {"agree": 22, "disagree": 0}, "on_each_pair's_order": {"agree": 214, "disagree": 4, "too_close_to_tell": 13}}, "HSE06 against r²SCAN": {"on_each_member's_sign": {"agree": 22, "disagree": 0}, "on_each_pair's_order": {"agree": 218, "disagree": 4, "too_close_to_tell": 9}, "mean_difference": 7.0, "mean_absolute_difference_as_percent_of_the_mean_size": 12.7, "mean_absolute_difference_in_changes_between_members_as_percent_of_their_mean_size": 16.9}, "PBEsol against r²SCAN": {"on_each_member's_sign": {"agree": 21, "disagree": 0}, "on_each_pair's_order": {"agree": 199, "disagree": 0, "too_close_to_tell": 11}, "mean_difference": 2.0, "mean_absolute_difference_as_percent_of_the_mean_size": 6.0, "mean_absolute_difference_in_changes_between_members_as_percent_of_their_mean_size": 9.8}}}]}